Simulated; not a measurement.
{"material": "La2Cu2In", "space_group": "P4/mbm (127)", "method": "Plane-wave PAW DFT in our DFT code, on a perfect, fully ordered crystal, which may really be disordered, or stable only at another pressure or temperature. The main method, r²SCAN, relaxed it at 0 K within its space group, and searched its primitive cell for a lower electronic or magnetic state. Its Fermi surface is in r²SCAN, PBEsol, LAK (the meta-GGA of Lebeda, Aschebrock and Kümmel), HSE06 and r²SCAN with spin–orbit coupling, all from that structure and any moments, with no further search. Spin–orbit coupling is left out unless it's named. The interpolated bands were cut into sheets at a row of energies, for a thermal mean at 295 K, and Chambers's formula was summed over the electrons' semiclassical orbits on them, without magnetic breakdown. Except in any section on phonons, the scattering isn't calculated. Every state is assumed to have either the same mean free path λ or the same relaxation time, whose size then cancels from the weak-field Hall coefficient. In r²SCAN, PBEsol, LAK, HSE06 and r²SCAN with spin–orbit coupling the sheets are the program's coarser ones, since the run with the usual ones failed. The Hall tensors for assumed scattering in r²SCAN, PBEsol, LAK, HSE06 and r²SCAN with spin–orbit coupling, at 295 K, and any bands' parts of them, come instead from further runs, in which our own code summed the weak-field limit of Chambers's formula over the sheets' triangles, with no orbits. Those sheets were cut at the usual accuracy.", "definitions": "The Hall tensor R is that of E = (R B) × J, and is negative for electrons. Its mean is a third of its trace. The Hall density is 1/|eR|, from that mean, and counts the carriers only for a single round pocket. ρλ is the resistivity times an equal path, and its mean is that of the mean conductivity. The Hall mobility is the size of the mean R over the mean resistivity, so in an anisotropic metal it mixes directions. It's left out where the anisotropy is extreme, or puts it above the mobility for every choice of axes. The ballistic conductance is per area of the named plane. x lies along a, y in the plane of a and b, and z at right angles to both.", "tests": "Our tests, as shares of a Hall tensor's largest component (or of 0.5e-10 m³/C, if that is more), for assumed scattering: in the main method, finer meshes and sheets moved about 4,000 metals' tensors at 0 K by a median 0.3%, about one in 100 by over 10%, and the worst by 56%. Our own sum over the triangles stands in for the orbits where the usual sheets failed, where ρλ differs over tenfold between directions, or where the tensors at 0 and 295 K lie very far apart. In PBEsol, VASP with BoltzTraP2 repeated 131 cells of up to 8 atoms within a median 2.5% for equal paths and 5% for equal times, though a tenth were over about 20% off, and the worst 73%. The finer settings moved the mean transverse magnetoresistance at 100 T nm by a median 0.3% of itself and up to 20%, where it's over 0.001%. HSE06's k-mesh is twice as coarse as the others', and neither it nor the phonons' meshes were tested.", "lab_check": "Our Hall coefficients missed their lab check, which was fixed beforehand for equal paths. In 15 nonmagnetic compounds at room temperature, two of them silicides and none an aluminide, the main method's differed from the measured ones by a median 59%, with one sign wrong, and 5 of 14 elements' signs were wrong too. For equal times the compounds' differed by 57%, with no sign wrong. With the phonons' own scattering they differed by 39%, with no sign wrong, in the 14 that gave a value. Most of the measurements are of films or were read off figures, and three doubtful ones were left out. Other studies of three of our worst misses, which we looked for only afterwards, differ from those used by up to tenfold and lie nearer to ours, so these figures may overstate our errors up to twofold.", "series": ["Crystals in P4/mbm with 4 Cu, 2 In and 4 X in the primitive cell: Hall coefficients", "Crystals in P4/mbm with 2 In, 4 La and 4 X in the primitive cell: Hall coefficients"], "doubts": ["Some of these results are doubtful; see the notes after them."], "with_the_phonons'_scattering": "Its phonons weren't calculated, so its stability is unchecked too.", "Hall_coefficient_at_295_K_for_assumed_scattering_1e-10_m3_C": {"r²SCAN": {"equal_mean_free_paths": {"field along a": 0.431, "field along c": 2.53, "mean": 1.13}, "equal_relaxation_times": {"field along a": -1.44, "field along c": -0.753, "mean": -1.21}}, "PBEsol": {"equal_mean_free_paths": {"field along a": 0.839, "field along c": 3.06, "mean": 1.58}, "equal_relaxation_times": {"field along a": -1.42, "field along c": -0.198, "mean": -1.01}}, "LAK": {"equal_mean_free_paths": {"field along a": 0.216, "field along c": 2.38, "mean": 0.937}, "equal_relaxation_times": {"field along a": -1.46, "field along c": -0.814, "mean": -1.25}}, "HSE06": {"equal_mean_free_paths": {"field along a": 0.209, "field along c": 5.17, "mean": 1.86}, "equal_relaxation_times": {"field along a": -1.54, "field along c": 0.384, "mean": -0.901}}, "r²SCAN with spin–orbit coupling": {"equal_mean_free_paths": {"field along a": 0.482, "field along c": 2.8, "mean": 1.25}, "equal_relaxation_times": {"field along a": -1.43, "field along c": 0.738, "mean": -0.707}}}, "its_mean_for_equal_paths": {"sign": "All 5 methods with a value have it positive, though they share that assumption.", "range_across_methods_1e-10_m3_C": 0.923, "as_percent_of_their_mean_size": 68.0, "equal_times_give_the_opposite_sign_in": ["r²SCAN", "PBEsol", "LAK", "HSE06", "r²SCAN with spin–orbit coupling"]}, "by_band_in_r²SCAN_for_equal_paths": {"about": "The bands near the Fermi level, upwards in energy, but for those with next to no part. Two that a screw axis sticks together on a face of the zone count as one.", "bands": [{"percent_of_the_conductivity": 27.9, "part_of_the_mean_Hall_coefficient_1e-10_m3_C": 3.01}, {"percent_of_the_conductivity": 45.7, "part_of_the_mean_Hall_coefficient_1e-10_m3_C": 0.908}, {"percent_of_the_conductivity": 24.5, "part_of_the_mean_Hall_coefficient_1e-10_m3_C": -1.93}, {"percent_of_the_conductivity": 1.8, "part_of_the_mean_Hall_coefficient_1e-10_m3_C": -0.85}]}, "magnetoresistance": {"about": "The rise of the resistivity in a field, in % and to no finer than 0.001, for equal paths. It depends only on the field times the path. A mean is over fields and currents along x, y and z. These values have no lab check.", "transverse_mean": {"r²SCAN": {"100 T nm": 3.1, "1000 T nm": 56.0}, "PBEsol": {"100 T nm": 3.1, "1000 T nm": 57.0}, "LAK": {"100 T nm": 3.1, "1000 T nm": 56.0}, "HSE06": {"100 T nm": 3.1, "1000 T nm": 57.0}, "r²SCAN with spin–orbit coupling": {"100 T nm": 3.2, "1000 T nm": 61.0}}, "longitudinal_mean": {"r²SCAN": {"100 T nm": 1.3, "1000 T nm": 25.0}, "PBEsol": {"100 T nm": 1.4, "1000 T nm": 27.0}, "LAK": {"100 T nm": 1.3, "1000 T nm": 25.0}, "HSE06": {"100 T nm": 1.2, "1000 T nm": 24.0}, "r²SCAN with spin–orbit coupling": {"100 T nm": 1.1, "1000 T nm": 21.0}}, "in_r²SCAN_at_100_T_nm": {"field along x": {"current along x": 1.7, "current along y": 3.4, "current along z": 2.4}, "field along y": {"current along x": 3.4, "current along y": 1.7, "current along z": 2.4}, "field along z": {"current along x": 3.5, "current along y": 3.5, "current along z": 0.59}}}, "Fermi_surface": {"r²SCAN": {"rho_lambda_1e-16_ohm_m2": {"along a": 21.3, "along c": 13.7, "mean": 18.0}, "mean_speed_1e5_m_s": 4.08, "ballistic_conductance_1e15_S_m2": {"(001)": 0.469, "(100)": 0.366, "(110)": 0.355, "(101)": 0.469, "(111)": 0.464}}, "PBEsol": {"rho_lambda_1e-16_ohm_m2": {"along a": 20.5, "along c": 13.8, "mean": 17.6}, "mean_speed_1e5_m_s": 3.76, "ballistic_conductance_1e15_S_m2": {"(001)": 0.469, "(100)": 0.379, "(110)": 0.368, "(101)": 0.47, "(111)": 0.468}}, "LAK": {"rho_lambda_1e-16_ohm_m2": {"along a": 21.7, "along c": 13.7, "mean": 18.2}, "mean_speed_1e5_m_s": 4.09, "ballistic_conductance_1e15_S_m2": {"(001)": 0.467, "(100)": 0.36, "(110)": 0.349, "(101)": 0.466, "(111)": 0.46}}, "HSE06": {"rho_lambda_1e-16_ohm_m2": {"along a": 23.3, "along c": 14.4, "mean": 19.3}, "mean_speed_1e5_m_s": 4.58, "ballistic_conductance_1e15_S_m2": {"(001)": 0.441, "(100)": 0.335, "(110)": 0.327, "(101)": 0.441, "(111)": 0.435}}, "r²SCAN with spin–orbit coupling": {"rho_lambda_1e-16_ohm_m2": {"along a": 22.1, "along c": 13.8, "mean": 18.4}, "mean_speed_1e5_m_s": 4.01, "ballistic_conductance_1e15_S_m2": {"(001)": 0.462, "(100)": 0.353, "(110)": 0.344, "(101)": 0.461, "(111)": 0.455}}}, "at_0_K": {"Hall_coefficient_1e-10_m3_C": {"r²SCAN": {"equal_mean_free_paths": {"field along a": 0.282, "field along c": 0.896, "mean": 0.486}, "equal_relaxation_times": {"field along a": -1.51, "field along c": -1.28, "mean": -1.44}}}, "largest_change_of_a_component_with_finer_meshes_and_sheets_in_r²SCAN": {"equal_mean_free_paths": {"1e-10_m3_C": 0.014, "percent_of_the_largest_component": 1.5}, "equal_relaxation_times": {"1e-10_m3_C": 0.016, "percent_of_the_largest_component": 1.1}}}, "copper_calculated_likewise": {"Hall_coefficient_at_295_K_1e-10_m3_C": {"with_the_phonons'_scattering": {"r²SCAN": -0.399, "PBEsol": -0.389, "RPBE": -0.477}, "equal_mean_free_paths": {"r²SCAN": -0.357, "PBEsol": -0.358, "LAK": -0.35, "HSE06": -0.375}, "equal_relaxation_times": {"r²SCAN": -0.452, "PBEsol": -0.453, "LAK": -0.444, "HSE06": -0.472}}, "transverse_magnetoresistance_at_100_T_nm_percent": {"r²SCAN": 0.027, "PBEsol": 0.027, "LAK": 0.027, "HSE06": 0.028}}, "structure_in_r²SCAN": {"conventional_cell": {"lengths_A": [7.8494, 7.8494, 3.9435], "angles_deg": [90.0, 90.0, 90.0]}, "primitive_vectors_A": [[7.8494, 0.0, 0.0], [0.0, 7.8494, 0.0], [0.0, 0.0, 3.9435]], "fractional_sites": [["La", 0.1792, 0.6792, 0.0], ["La", 0.8208, 0.3208, 0.0], ["La", 0.3208, 0.1792, 0.0], ["La", 0.6792, 0.8208, 0.0], ["Cu", 0.3852, 0.8852, 0.5], ["Cu", 0.6148, 0.1148, 0.5], ["Cu", 0.1148, 0.3852, 0.5], ["Cu", 0.8852, 0.6148, 0.5], ["In", 0.0, 0.0, 0.5], ["In", 0.5, 0.5, 0.5]]}, "notes_on_the_results": {"doubts": ["In HSE06 the program warned of a possible lower state, with a gap or unpaired spins, though true metals can get that warning too. None was searched for.", "The mean Hall coefficient's sign depends on the scattering: r²SCAN's for equal paths is the opposite of that for equal times, and so may be wrong.", "In r²SCAN its bands' parts of the mean Hall coefficient for equal paths nearly cancel, so unequal scattering could change even its sign.", "In LAK the Hall tensor's terms change sharply with energy, which our row of energies may not resolve, so at 295 K it may be 10% off or more."]}, "run_times": ["r²SCAN relaxation of the crystal, with a search for lower electronic states, in our DFT code (10 atoms): 102 s on 32 vCPUs (AMD EPYC).", "r²SCAN Fermi sheets at 295 K, with their orbits in a magnetic field, in our DFT code, in which at least one calculation stopped for want of memory: 197 s on 16 vCPUs (Intel Xeon).", "r²SCAN Fermi sheets at 295 K, with their orbits in a magnetic field, in our DFT code (10 atoms): 38 s on 16 vCPUs (AMD EPYC 9R45).", "r²SCAN Fermi sheets at 0 K, with their orbits in a magnetic field, in our DFT code, 2 runs (10 atoms): 32 to 110 s each on 16 vCPUs (AMD EPYC, AMD EPYC 9755).", "PBEsol Fermi sheets at 295 K, with their orbits in a magnetic field, in our DFT code, in which at least one calculation stopped for want of memory: 121 s on 16 vCPUs (Intel Xeon).", "PBEsol Fermi sheets at 295 K, with their orbits in a magnetic field, in our DFT code (10 atoms): 248 s on 16 vCPUs (Intel Xeon).", "LAK Fermi sheets at 295 K, with their orbits in a magnetic field, in our DFT code, in which at least one calculation stopped for want of memory: 121 s on 16 vCPUs (AMD EPYC 9755).", "LAK Fermi sheets at 295 K, with their orbits in a magnetic field, in our DFT code (10 atoms): 117 s on 16 vCPUs (Intel Xeon).", "HSE06 Fermi sheets at 295 K, with their orbits in a magnetic field, in our DFT code, in which at least one calculation stopped for want of memory: 113 s on 16 vCPUs (AMD EPYC).", "HSE06 Fermi sheets at 295 K, with their orbits in a magnetic field, in our DFT code (10 atoms): 84 s on 16 vCPUs (Intel Xeon).", "r²SCAN with spin–orbit coupling Fermi sheets at 295 K, with their orbits in a magnetic field, in our DFT code, in which at least one calculation stopped for want of memory: 334 s on 16 vCPUs (Intel Xeon).", "r²SCAN with spin–orbit coupling Fermi sheets at 295 K, with their orbits in a magnetic field, in our DFT code (10 atoms): 273 s on 16 vCPUs (Intel Xeon).", "r²SCAN Fermi sheets at 295 K, for the sum over their triangles, in our DFT code (10 atoms): 681 s on 16 vCPUs (Intel Xeon).", "PBEsol Fermi sheets at 295 K, for the sum over their triangles, in our DFT code (10 atoms): 384 s on 16 vCPUs (Intel Xeon).", "LAK Fermi sheets at 295 K, for the sum over their triangles, in our DFT code (10 atoms): 334 s on 16 vCPUs (Intel Xeon 6975P-C).", "HSE06 Fermi sheets at 295 K, for the sum over their triangles, in our DFT code (10 atoms): 758 s on 16 vCPUs (Intel Xeon 6975P-C).", "r²SCAN with spin–orbit coupling Fermi sheets at 295 K, for the sum over their triangles, in our DFT code, in which at least one calculation stopped for want of memory: 216 s on 16 vCPUs (Intel Xeon).", "r²SCAN with spin–orbit coupling Fermi sheets at 295 K, for the sum over their triangles, in our DFT code (10 atoms): 832 s on 32 vCPUs (AMD EPYC)."]}